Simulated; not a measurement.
{"formula": "CrH", "space_group": "P6_3/mmc", "property": "relaxed structure and ground state", "method": {"name": "AM05", "program": "VASP 6.6.1", "in_general": "The crystal is relaxed with density functional theory in VASP, a plane-wave PAW code, using AM05, a GGA functional, with spin. DFT starts from a learned potential's guess (PET-MAD or PET-OMat) where that lies near the starting structure, and from the starting structure too where the guess goes far. A few collinear magnetic orders are tried wherever a moment survives, and the relaxation keeps the starting symmetry unless such an order lowers it. All this is at 0 K, for perfectly ordered crystals, without zero-point energy, spin–orbit coupling, a Hubbard U or long-range dispersion forces. VASP gives the energies, forces and stresses, and our own optimiser moves the atoms and the cell, with the stress corrected for the finite cutoff.", "caveats": ["H₂ and N₂ may have been run in smaller boxes in this functional, which moves their energies by about 4 and 3 meV per atom."]}, "values": {"volume_Å3_per_atom": 6.49, "density_g_per_cm3": 6.78, "formation_energy_eV_per_atom": -0.086, "band_gap_eV": 0.0, "magnetic_order": "none"}, "structure": {"cell": {"a": 2.643, "c": 4.294}, "sites": [["Cr", "2c", "1/3", "2/3", 0.25], ["H", "2a", 0, 0, 0]], "relaxed_in": "AM05", "starting_structure": "a calculated one from the Alexandria database", "before_relaxation": {"space_group": "P6_3/mmc", "cell": {"a": 2.67, "c": 4.35}, "sites": [["Cr", "2c", "1/3", "2/3", 0.25], ["H", "2a", 0, 0, 0]]}}, "notes_on_the_results": {"notes": ["Relaxed CrH: space group P6_3/mmc, 4 atoms in the primitive cell, 6.49 Å³ per atom, 6.78 g/cm³", "Neighbours: Cr has 6 H at 1.87 Å and 12 Cr (6 at 2.63 and 6 at 2.64 Å) [distorted CrH₆ trigonal prism]. H has 6 Cr at 1.87 Å.", "Formation energy: −0.086 eV per atom, from bcc Cr (space group Im-3m) and H₂ molecules.", "Magnetism: no moments. No lower state came from starting with parallel or opposed spins.", "Band gap (AM05): none, so it is a metal. The density of states at the Fermi level, averaged over about 0.1 eV, is 0.51 per eV per atom."]}, "run_times": {"this_calculation": ["VASP, AM05 single point, 14 runs (light settings): from 9 s (4 atoms, 1,152 k-points) to 70 s (8 atoms, 576 k-points, spin-polarised) on 16 vCPUs, summing to 7.5 min.", "VASP, AM05 single point, 3 runs (16 atoms, 288 k-points, spin-polarised, light settings): 61 to 79 s each on 32 vCPUs, summing to 3.4 min.", "The learned potential PET-OMat, finite-difference Hessian to precondition DFT's relaxation, 2 runs (4 atoms): 7 to 8 s each on 4 vCPUs (Intel Xeon).", "VASP, AM05 relaxation, 2 runs (4 atoms): 55 s (5,200 k-points, 4 steps) and 56 s (847 k-points, 5 steps) on 16 vCPUs.", "VASP, AM05 single point with band energies (4 atoms, 2,025 k-points, bands at 316 k-points): 19 s on 16 vCPUs (Intel Xeon).", "Together these used 4.4 vCPU-hours."]}}